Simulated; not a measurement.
{"step": "Ir(MeCp)(cod)* + O* → Ir(cod)* + cyclo[C(CH3)(O)CHCHCHCH]*", "covered_by": "O*, 14 in the cell, or 7.7 a nm²", "abbreviations": {"MeCp": "methylcyclopentadienyl, C6H7", "cod": "1,5-cyclooctadiene, C8H12"}, "face": "Ir(211)", "about": "Part of a network of reactions for the thermal atomic layer deposition of Ir on itself. The slab was cut from the crystal at rev-vdW-DF2's lattice (a = 3.859 Å), and is 8.5 Å thick, with its lowest 50% of atoms held. It has (111) terraces three atoms wide, between (100) steps. In rev-vdW-DF2's tests of this slab with Cl, CO and an adatom, a finer k-mesh than the energies' moved an energy of adsorption by up to 0.008 eV (0.4%), a wider cell (where the site was the same) by 0.009 eV (0.5%), and more held layers by 0.02 eV (1.2%), where the percentages are of those energies' mean size.", "method": "Plane-wave PAW DFT in our DFT code. rev-vdW-DF2 made the structures and vibrations, from starts that learned potentials proposed, and r²SCAN+rVV10, optB88-vdW and RPBE are single points on those structures. optB88-vdW is close kin to rev-vdW-DF2, so their agreement shows little. RPBE has no dispersion, so it binds large fragments too weakly, to the slab and to each other. A star marks what is adsorbed. Energies are electronic, with no zero-point energy unless they say so. PET-MAD ran with D3 dispersion. The slab is Ir120, with its lowest 60 atoms held, in a cell of 1.82 nm² by 30 Å, with a dipole correction. Its k-mesh is 2×2 shifted for structures and 2×2 shifted for energies, which are extrapolated from a Gaussian smearing of 0.2 eV. Each energy had a search for lower electronic states. rev-vdW-DF2's also tested for a magnet, and the other methods have spin only where it found one. In a bond or a structure the slab's atoms are marked (s) and the layer's (l), and z is from the slab's highest atom under the layer alone. Atoms count as bonded within 1.22 times the sum of their covalent radii plus 0.1 Å, and hollows of different stacking aren't told apart. Wavenumbers are with the slab held still, so by the reduced mass the stretch of a bond to one of its atoms is too low, by up to about half where that atom is much the lighter. The layer is held still too, so the stretch of a heavy atom's bond to one of its light atoms can be several times too low. The layer's copies are spectators, and whatever the equation names is added to them. Every structure has that same count, which stay whole on the slab but are arranged anew, and its energy is taken against the layer alone, as its own search arranged it, which needn't be the lowest way. What is added can squeeze the spectators into the rest of a small cell, which can cost more than on a wide face at this coverage. Only a metal atom that is added, bare or in a complex, may bond to spectators, and not if one of its ligands is their like. Any other bond to one counts as another species, and so as another step. Whether such a layer would form, or last at a process's temperature, isn't tested here. Each reactant and product is at its lowest found, in a cell of its own with the whole layer. But Ir(MeCp)(cod)* was sought by landing the free molecule, so a lower form may lie behind a barrier. A path may pass through such a form, and the values still count from the given one.", "the_layer_alone_in_rev-vdW-DF2": {"copies_by_their_bonds": {"O to 2 Ir": 10, "O to 3 Ir": 4}}, "search": "The learned potential PET-MAD began 32 scans, tried tops in 48 further arrangements of the spectators, and refined the lowest. DFT tried 4 of its lowest paths, and a lower one may exist. Moves between sites, of the spectators too, are taken to be faster than the step.", "known_errors": ["Against 15 barriers of small molecules on Ru, Rh, Ir and NiAl, derived from measurements (three are those of functionals that match molecular beams, one of them RPBE), the mean absolute error was 0.41 eV (46% of the mean size) in rev-vdW-DF2, 0.50 (55%) in r²SCAN+rVV10, 0.35 (39%) in optB88-vdW and 0.16 (18%) in RPBE. On average rev-vdW-DF2 put the 7 from the gas 0.56 eV (77%) too low, the 5 splittings on the surface 0.29 eV (31%) too low and the 3 recombinations 0.28 eV (22%) too high. In rev-vdW-DF2, 29 differences between them of over 0.2 eV (0.87 on average) were 58% off, and 86% had the right sign. So rev-vdW-DF2 missed our pass mark (0.2 eV and 25%, with differences under 50% off and 85% right in sign). RPBE met it. Trends between faces are barely tested. No measured case had a halogen, a precursor or a large ligand, or was on Mo or a silicide.", "In all 26 whole reactions that were checked against tabulated enthalpies (of metal halides, carbonyls and RuO₄), all four methods put the way from the gaseous precursor to the film too far uphill, by a mean 1.6 to 1.9 eV a molecule (47% to 57% of the mean size). Their spread doesn't show this error, and how it's shared among the steps is unknown.", "That check is of clean faces. Among spectators only two values were checked, water's binding among O on Ru and CO's barrier to burning among O on Rh (with 0.44 of a layer, against the measured 0.5), and the mean absolute error was 0.18 eV (20% of the mean size) in rev-vdW-DF2, 0.33 (37%) in r²SCAN+rVV10, 0.18 (21%) in optB88-vdW and 0.27 (30%) in RPBE. These are too few for a pass.", "A lower arrangement may exist. A fragment that is no step's reactant has seldom had such a start.", "Of 161 random states and tops on covered faces, a search twice as long from another seed found one lower by over 0.1 eV for 29 (18%), by 1.12 eV at most, and only a higher one for 25. It found one for 1 of the 2 that had none.", "In 14 random cases with no spin in the narrower cells, VASP's r²SCAN+rVV10 gave the saddles' heights over their two ends within 0.008 eV of this program's on average (1.0% of their mean size), and 0.04 eV at worst."], "outcome": "On the lowest proposed path DFT couldn't converge this step's saddle, so the barrier is only an estimate, which may be too high or too low. The top is no stationary point: DFT relaxed it with its reacting coordinates held where PET-MAD's path was highest, and with springs on any other bond within the adsorbate that was about to part. ", "in_rev-vdW-DF2": {"apart": {"Ir(MeCp)(cod)*": "C to 1 Ir", "O*": "O to 3 Ir"}, "at_the_top": {"bonds_to_the_slab_Å": {"Ir1–Ir(s)": [2.66, 2.78, 2.98], "C7–Ir(s)": [2.25], "C9–Ir(s)": [2.23], "C13–Ir(s)": [2.23], "O35–Ir(s)": [2.0, 2.02, 2.08]}, "own_bonds_Å": {"C2–C6": 1.48, "C6–C7": 1.46, "C7–C9": 1.43, "Ir1–C11": 2.06, "C9–C11": 1.48, "C6–C13": 1.46, "C11–C13": 1.52, "Ir1–C15": 2.18, "Ir1–C17": 2.2, "C15–C17": 1.42, "C17–C19": 1.51, "C19–C22": 1.52, "Ir1–C25": 2.19, "C22–C25": 1.5, "Ir1–C27": 2.17, "C25–C27": 1.42, "C27–C29": 1.53, "C15–C32": 1.51, "C29–C32": 1.55}, "bader_charge_e": 0.08, "bader_charges_e": {"Ir1": 0.45, "C2": 0.03, "C6": 0.08, "C7": -0.08, "C9": -0.1, "C11": -0.04, "C13": -0.11, "C15": -0.06, "C17": -0.07, "C19": 0.03, "C22": 0.04, "C25": -0.07, "C27": -0.07, "C29": 0.04, "C32": 0.05, "O35": -0.81}, "work_function_eV": {"the_layer_alone": 6.82, "with_it": 4.99}, "wavenumbers_cm-1": "41i 54 76 100 101 111 114 156 193 197 202 231 236 248 257 277 307 336 352 371 390 399 428 441 475 477 489 502 560 577 630 671 675 699 742 780 806 810 836 839 865 867 887 890 900 916 946 957 959 973 981 985 996 1000 1008 1026 1049 1069 1078 1137 1145 1154 1166 1187 1200 1219 1228 1237 1258 1270 1282 1304 1314 1328 1335 1342 1351 1366 1373 1410 1416 1426 1438 1445 1451 1468 2812 2911 2925 2928 2951 2967 2968 2969 2992 3011 3020 3023 3024 3032 3043 3045 3056 3086 3107", "to_the_nearest_spectators_Å": ["H20–O(l) 2.10", "H8–O(l) 2.22", "H26–O(l) 2.86"], "structure_Å": "Ir1 0.00 0.00 1.79; C2 5.12 1.41 2.35; H3 5.17 2.46 2.04; H4 5.10 1.39 3.45; H5 6.03 0.88 2.03; C6 3.88 0.76 1.86; C7 3.72 -0.68 1.64; H8 4.57 -1.36 1.52; C9 2.47 -1.05 2.23; H10 2.29 -2.03 2.66; C11 1.82 0.18 2.74; H12 1.76 0.25 3.83; C13 2.56 1.34 2.08; H14 2.54 2.31 2.59; C15 -0.47 1.41 3.38; H16 0.11 2.32 3.21; C17 -1.64 1.21 2.61; H18 -1.88 1.95 1.84; C19 -2.80 0.43 3.19; H20 -3.74 0.92 2.90; H21 -2.76 0.46 4.29; C22 -2.78 -1.00 2.66; H23 -3.38 -1.70 3.28; H24 -3.27 -0.99 1.67; C25 -1.40 -1.55 2.47; H26 -1.33 -2.41 1.80; C27 -0.35 -1.38 3.42; H28 0.42 -2.16 3.38; C29 -0.52 -0.73 4.79; H30 -1.51 -1.00 5.19; H31 0.21 -1.17 5.48; C32 -0.35 0.81 4.77; H33 -1.10 1.30 5.43; H34 0.62 1.09 5.20; O35 4.61 0.98 -0.14; Ir(s) -0.33 -0.13 -0.85; Ir(s) 1.52 1.64 0.14; Ir(s) 2.20 -0.97 0.01; Ir(s) 3.81 2.19 -1.55; Ir(s) 4.40 -0.53 -1.56; Ir(s) 6.42 1.32 -0.92; O(l) -4.91 1.63 1.31; O(l) 4.56 -3.20 0.28; O(l) -1.89 -4.75 0.25"}}, "notes": ["Ir(MeCp)(cod)* is bound differently on the clean face (Ir to 4 Ir; C to 1 Ir (×6)), so the two faces' values are of unlike states.", "Some of the clean face's values are from a cell of another width."], "doubts": ["Some of these results are doubtful; see the notes after them."], "notes_on_the_results": {"doubts": ["In rev-vdW-DF2 1 of 5 starts of Ir(MeCp)(cod)* didn't stay as they were. The lowest of those became Ir(cod)* + (MeCp)*, 0.62 eV below the given state, which may be short-lived.", "Ir(MeCp)(cod)* on the clean face has a ring that lies on the slab, and holds its Ir by only one carbon, so it's well on the way to splitting.", "On the clean face, past the top the new bond has formed, but the products are still joined. DFT didn't follow the rest of the way, so the barrier may be too low."]}, "run_times": ["a search for a fragment's layers with the learned potential PET-MAD (158 atoms): 4,424 s on 16 vCPUs (AMD EPYC).", "anneals by molecular dynamics, and relaxations with a learned potential, and not DFT (134 atoms): 85 s on one shared H100.", "relaxations with a learned potential, and not DFT (134 atoms): 1 s on one shared H100.", "rev-vdW-DF2 relaxation of a slab in our DFT code, 4 runs (134 atoms): 183 to 268 s each on 16 vCPUs (AMD EPYC, Intel Xeon).", "rev-vdW-DF2 single point on a slab in our DFT code, with a search for lower electronic states, 3 runs (134 atoms): 190 to 1,810 s each on 16 vCPUs (AMD EPYC, Intel Xeon).", "a search for a fragment's poses with the learned potential PET-MAD (154 atoms): 2,899 s on 16 vCPUs (Intel Xeon).", "a search for a step's saddles with the learned potential PET-MAD, 2 runs (155 to 169 atoms): 3,560 to 5,033 s each on 16 vCPUs (AMD EPYC, Intel Xeon).", "a search for a fragment's poses among spectators with the learned potential PET-MAD (168 atoms): 2,429 s on 16 vCPUs (AMD EPYC).", "rev-vdW-DF2 search for a saddle and its ends in our DFT code, with the learned potential PET-MAD choosing the steps, 2 runs (169 atoms): 1,624 to 38,117 s each on 16 vCPUs (AMD EPYC, Intel Xeon).", "r²SCAN+rVV10 single point on a slab in our DFT code, with a search for lower electronic states, 2 runs (134 to 169 atoms): 462 to 558 s each on 16 vCPUs (AMD EPYC, Intel Xeon).", "optB88-vdW single point on a slab in our DFT code, with a search for lower electronic states, 2 runs (134 to 169 atoms): 183 to 206 s each on 16 vCPUs (AMD EPYC).", "RPBE single point on a slab in our DFT code, with a search for lower electronic states, 2 runs (134 to 169 atoms): 116 to 120 s each on 16 vCPUs (AMD EPYC, Intel Xeon).", "a run of our DFT code that needed more memory (169 atoms): 630 s on 16 vCPUs (Intel Xeon).", "rev-vdW-DF2 single point on a slab in our DFT code, with a search for lower electronic states (169 atoms): 517 s on 32 vCPUs (Intel Xeon).", "rev-vdW-DF2 force constants of an adsorbate by finite differences in our DFT code, 6 runs (169 atoms): 1,901 to 10,121 s each on 16 vCPUs (AMD EPYC, Intel Xeon)."]}